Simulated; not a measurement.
{"formula": "Cd4BeS5", "space_group": "I-4", "property": "point defect", "of": {"defect": "S vacancy", "site": ["S", "2c", 0, 0.5, 0.25]}, "method": {"name": "r²SCAN supercell at one k-point, searched from several starting structures in PBEsol, corrected for its size, and set against HSE06's band edges", "program": "VASP 6.6.1, with our DFT code for the band edges and the permittivity, and pydefect 0.10.1 for the correction", "known_error": "Seven anion vacancies' levels were 0.6 eV from measured ones on average; formation energies were 0.5 eV off for Schottky and Frenkel pairs, nearly all in halides, and a like calculation of neutral oxygen vacancies was 0.8 eV off."}, "notes": ["The remaining notes are on the crystal's structure and ground state.", "The gap in r²SCAN is typically 20 to 30% too narrow, by our tests."], "caution": "Some of these results are doubtful; see the notes after them.", "structure": {"cell": {"a": 8.922, "c": 5.691}, "sites": [["Cd", "8g", 0.1045, 0.2902, 0.4999], ["Be", "2a", 0, 0, 0], ["S", "2c", 0, 0.5, 0.25], ["S", "8g", 0.0837, 0.8217, 0.786]], "relaxed_in": "r²SCAN", "starting_structure": "a calculated one, made by putting other elements into a structure from the Materials Project or the Crystallography Open Database and relaxing it with the learned potential PET-OMat"}, "values": {"host_band_gap_eV": 2.6, "stable_charges": [2, 0], "transition_levels": [{"charges": "+2/0", "above_valence_band_eV": 1.25, "below_conduction_band_eV": 1.35}], "formation_energy_with_fermi_level_at_valence_band_top_eV": {"+2": -1.3, "+1": 0.39, "0": 1.2, "-1": 3.91, "-2": 6.82}, "formation_energy_with_fermi_level_in_mid_gap_eV": 1.2, "growth_for_these_energies": {"favours_the_defect": "most", "chemical_potentials_from_elements_at_0_K_eV": {"S": -1.62}, "in_equilibrium_with": ["the phases into which the crystal would decompose, in its place", "elemental Cd", "solid CdS from the Materials Project"]}, "opposite_growth": {"chemical_potentials_from_elements_at_0_K_eV": {"S": 0.0}, "in_equilibrium_with": ["the phases into which the crystal would decompose, in its place", "elemental S"], "adds_to_formation_energy_eV": 1.62}, "capture_of_a_carrier": {"charge_before": 1, "captures": "hole", "zero_phonon_line_eV": 1.68, "relaxation_energy_eV": 1.12, "mean_phonon_energy_meV": 14, "huang_rhys_factor": 82.1, "classical_barrier_to_nonradiative_capture_eV": 0.07, "emission_peak_if_radiative_eV": null, "emission_width_at_300_K_eV": null}}, "ground_state": {"method": "r²SCAN", "program": "our DFT code", "energy_above_hull_meV_per_atom": 25, "magnetic_order": "none"}, "notes_on_the_results": {"notes": ["Charges from +2 to −2 were calculated, in a supercell of 50 atoms whose images lie 10.6 Å apart. There, at one mean-value k-point, away from Γ, VASP relaxed 14 defect structures with PBEsol, and then, with r²SCAN, the best at each charge that the defect held. A relaxation stops, often at its first step in the second functional, once it is predicted to gain under 4 meV more in the first or 8 meV in the second, and that gain is counted. One that runs out of steps may have up to 50 meV left. The size correction (after Kumagai and Oba) uses a static permittivity of 9.1. Of two sites it is on the one that is lowest at a charge of +2, by 0.01 eV in PBEsol. Its other charges were started only there, and on another site its levels may differ.", "Aligned by the mean electrostatic potential, HSE06's valence-band top lies 0.39 eV below r²SCAN's, and its conduction-band bottom 0.17 eV above r²SCAN's, whose gap is 2.04 eV with the supercell's settings. Unless it is said below, a deep level stays put while those edges move, so its depth changes by that edge's shift.", "The level (+2/0) takes more than one electron at once (negative U), and there the charge +1 lies 0.43 eV higher. No negative state was found to be stable in the gap (though the crossing (0/−1) lies only 0.11 eV inside the conduction band).", "At a charge of +2, its 4 nearest Cd (at first 2.53 Å away) move about 0.5 Å outwards. At a charge of 0, its 4 nearest Cd (at first 2.53 Å away) move by 0.1 to 0.6 Å inwards.", "At a charge of −2 it or the atoms near it can rearrange, but the best such structure that was found misses being stable by 0.42 eV where it comes nearest: its 4 nearest Cd (at first 2.53 Å away) move by 0.4 to 0.7 Å inwards.", "These energies put the crystal 25 meV per atom above its competing phases of other formulas, which is within the functional's error, so it is taken as level with them, which narrows the chemical potentials' range or fixes them.", "At a charge of +1 the defect can capture a hole from the valence-band top, which frees 1.68 eV. The atoms then move, by 10.7 amu^½ Å in mass-weighted distance, and give 1.12 eV to phonons, so the emission peaks at 0.56 eV. Of that relaxation, 0.20 eV is the correction for the cell's size, mostly for the ions' polarisation beyond it. The motion and its forces are only those within the cell. By the forces that set off that motion, the phonons' mean energy is 14 meV, and so the Huang–Rhys factor is 82. That makes the band 0.29 eV wide at half its height in the cold, and 0.57 eV at 300 K. The two states' parabolas cross 0.07 eV up, which is the classical barrier to capture without light. Any error in HSE06's gap passes into these energies. This capture is at the level (+2/+1), 1.68 eV above the valence-band top and 0.91 eV below the conduction-band bottom. That isn't among the levels above, since the state at a charge of +1 misses being stable by 0.43 eV where it comes nearest. In that state, with one unpaired electron and 55% of the atoms' spin on four Cd and three S, its 4 nearest Cd (at first 2.53 Å away) move by under 0.05 Å on average. Stiff modes rule the phonons' mean energy, so the Huang–Rhys factor is a lower bound. By these energies so much of what the capture frees goes to phonons that it would hardly give light, so its peak and width are only for information. In our tests in GaN, this method's emission peaks were 0.15 to 0.9 eV too low.", "With the Fermi level less than 0.65 eV above the valence-band top its energy is below zero, so it would form until it had pushed the Fermi level back.", "HSE06 often makes so wide a gap too narrow, by a few tenths of an eV or, in the widest, by over 2 eV, so levels may lie further from one edge or both than is given, and one just inside the true gap may be missed. The edges' error also passes into the formation energies of charged states, and of those with a shallow or localised carrier."]}, "run_times": {"this_property": ["Our DFT code, r²SCAN single point (10 atoms, 45 k-points): 7 s on 4 vCPUs (Intel Xeon 6975P-C).", "Our DFT code, HSE06 single point (10 atoms, 45 k-points): 35 s on 16 vCPUs (AMD EPYC).", "Our DFT code, r²SCAN single point with band energies (10 atoms, 5×5×5 k-mesh, bands at 4 k-points): 13 s on 4 vCPUs (AMD EPYC).", "Our DFT code, r²SCAN DFPT Γ-point phonons, permittivity and Born charges with their ground state (10 atoms, 81 k-points, further k-points of its own for the field's response): 49 s on 16 vCPUs (AMD EPYC).", "pydefect, finite-size charge corrections, 17 runs: 2 to 3 s each on 4 vCPUs (AMD EPYC), summing to 37 s.", "Its runs, timed or not, include those on the perfect crystal, and any on an element, but not those behind its hull of competing phases."]}}